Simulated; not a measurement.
{"formula": "Sc3CoGa5", "space_group": "P-62m", "property": "optical response and colour of a metal", "method": {"name": "r²SCAN", "program": "dft", "known_error": "In our tests on 21 metals, its reflectance near 633 nm missed the measured one by 4 percentage points in the median, but by 19 to 28 in copper, TiN and AuAl₂, and in an earlier test by 38 in VN."}, "notes": ["The spectrum is that of independent particles, without local fields or spin–orbit coupling. The free electrons' damping isn't calculated, but taken as 0.1 eV. The transitions between bands are smeared by 0.1 eV, and their lifetimes, which would smooth peaks and dips, are left out.", "A reflectance is a flat surface's at normal incidence, and the colour is that of its mirror reflection in daylight. They and ε are means over polarisations. The film is free-standing and has that mean ε, and the sunlight is AM1.5G. The sphere is far smaller than the wavelength, and a value for a range is a mean over photon energy. The dip is the lowest clear local minimum from 390 to 750 nm, and its place is only rough.", "The lowest plasmon is taken as the first energy at which ε₁ rises through zero with an ε₂ under 2, or under 5 if that zero is sharp. The strongest peak of energy loss can lie far higher. Over 8 eV ε₁ often grazes zero, so the plasmon can be many eV wide, and another zero could have counted. Its energy hasn't been tested against measurement."], "caution": "The crystal's structure or ground state is in some doubt; see the notes after the results.", "structure": {"cell": {"a": 6.574, "c": 4.014}, "sites": [["Sc", "3f", 0.403, 0, 0], ["Co", "1a", 0, 0, 0], ["Ga", "2d", "1/3", "2/3", 0.5], ["Ga", "3g", 0.7636, 0, 0.5]], "relaxed_in": "r²SCAN", "starting_structure": "a guess, made by putting other elements into another crystal's structure, and relaxing or resizing it with learned potentials"}, "values": {"unscreened_plasma_energy_of_free_electrons_eV": 3.14, "polarisation_of_plasmon_and_onset": "none, as they are those of the mean ε", "lowest_plasmon_eV": 14.99, "interband_onset_eV": null, "reflectance_percent": {"450 nm": 49, "550 nm": 54, "633 nm": 56, "650 nm": 55}, "permittivity_at_633_nm": {"ε1": 7.2, "ε2": 29}, "dip_in_reflectance": {"wavelength_nm": 480, "reflectance_percent": 48}, "interband_ε2": {"0.5 eV": 48, "0.75 eV": 35, "1 eV": 27, "1.25 eV": 21, "1.5 eV": 19, "2 eV": 29, "3 eV": 19, "5 eV": 11}, "colour_CIELAB": {"L*": 78, "a*": 2, "b*": 5, "C*": 5}, "sunlight_absorbed_by_an_opaque_piece_percent": 46, "daylight_through_a_10_nm_film_percent": 21, "width_of_hyperbolic_range_eV": 0.0, "absorption_of_a_small_sphere_in_water_um2_per_um3": {"400 to 700 nm": 12, "700 to 1350 nm": 4.9}, "mean_interband_ε2_from_800_to_2500_nm": 28}, "ground_state": {"method": "r²SCAN", "program": "dft", "energy_above_hull_meV_per_atom": 0, "magnetic_order": "none"}, "notes_on_the_results": {"notes": ["The mean ε₁ first rises through zero at 0.67 eV, but with an ε₂ of 38 that is too damped to count as a plasmon. The lowest zero that is sharp, or has little loss, is the plasmon at 14.99 eV.", "Up to 8 eV, the mean ε₂ of the transitions between bands has a local peak of 29 at 2.0 eV. It is already over 1 at 0.3 eV, the lowest energy that is looked at, so no onset is given. A clear window, in which it stays under 1 just above the plasmon, is looked for only where the plasmon lies under 5 eV.", "At 633 nm, depending on the polarisation, it reflects 59% across c and 49% along c, a contrast of 10 points.", "Between 0.5 and 5 eV, a small sphere of it in water absorbs with its most prominent peak at 1.32 eV, where its cross-section for each volume is 6.0 μm² per μm³ and ε is 3.3 + 12i for the polarisation that absorbs most. By 5 eV that cross-section has risen further, to 48. The sphere's plasmon needs ε₁ near −3.5 and a small ε₂.", "From 3.05 eV to 3.62 eV, ε₁ is negative for one polarisation and positive for another, and that is the widest of several such stretches. But to count as hyperbolic it has to be larger in size than ε₂ in both, and no such range is 0.05 eV wide. Within that stretch it comes nearest at 3.34 eV, where ε is −2.5 + 17i across c and 2.3 + 15i along c.", "The remaining notes are on the crystal's structure and ground state.", "Learned potentials relaxed some other structures of this formula and put them higher, and DFT didn't calculate them, so one may still be lower."]}, "run_times": {"this_property": ["r²SCAN single point with independent-particle optics (9 atoms, 539 k-points, 124 bands, k·p interpolation between the k-points): 88 s on 4 vCPUs (AMD EPYC)."]}}